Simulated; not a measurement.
{"formula": "NbI2F2", "space_group": "Immm", "property": "band gap", "method": {"name": "HSE06, without phonons or spin–orbit coupling, but for the values that name the coupling", "program": "dft", "known_error": "We have no test on such crystals, and in our tests on other compounds of early transition metals HSE06 was usually wider than the measured gap, mostly an edge of absorption, by 0.4 to 1.0 eV."}, "notes": ["The change that spin–orbit coupling makes to the gap is from HSE06 made self-consistent with it.", "Coordinates of k are in the reciprocal axes of the conventional cell."], "values": {"band_gap_eV": 2.78, "gap_type": "indirect", "valence_top_at": "zone-boundary point k = (0, 0.5, 0.5)", "conduction_bottom_at": "Γ", "least_direct_gap_eV": 2.86, "least_direct_gap_at": "Γ", "band_gap_with_spin_orbit_eV": 2.72, "gap_type_with_spin_orbit": "indirect, but nearly direct", "least_direct_gap_with_spin_orbit_eV": 2.73}, "structure": {"cell": {"a": 7.484, "b": 8.146, "c": 8.401}, "sites": [["Nb", "4e", 0.2089, 0, 0], ["I", "4i", 0, 0, 0.2703], ["I", "4j", 0.5, 0, 0.226], ["F", "8n", 0.2187, 0.2309, 0]], "relaxed_in": "r²SCAN+rVV10", "starting_structure": "a calculated one from the Open Quantum Materials Database"}, "ground_state": {"method": "r²SCAN+rVV10", "program": "dft", "energy_above_hull_meV_per_atom": 0, "band_gap_eV": 1.94, "band_gap_with_spin_orbit_eV": 1.91, "magnetic_order": "none"}, "run_times": {"this_property": ["HSE06 single point with band energies, 2 runs (10 atoms): 11 s (16 k-points, bands at 2 k-points) and 20 s (32 k-points, bands at 3 k-points) on 16 vCPUs (Intel Xeon).", "HSE06+SOC single point with band energies (10 atoms, 16 k-points, bands at 2 k-points): 67 s on 16 vCPUs (Intel Xeon).", "Together these used 26 vCPU-minutes."]}}